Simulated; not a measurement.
{"formula": "C6H10N6O4", "space_group": "P-1", "property": "electric field gradients and quadrupole couplings", "method": {"name": "r²SCAN+rVV10", "program": "dft", "known_error": "In our tests on 74 crystals, 83 quadrupole couplings of various elements lay typically 10% from the measured ones, and within 25% four times in five, though small ones can be far off."}, "notes": ["The gradients are for atoms at rest. Vzz is the tensor's principal value of largest size. A coupling is the size of eQVzz/h, for the isotope's tabulated quadrupole moment Q (Stone, IAEA, INDC(NDS)-0833, 2021). A site's number counts its element's sites in the structure's order.", "Our tests had no ²H, and no ¹⁴N in a molecule. Where water or a CH₃, NH₃ or NH₄ group turns, a measured coupling is an average, and can be far smaller.", "The remaining notes are on the crystal's structure and ground state.", "In a crystal of molecules, the gap in r²SCAN+rVV10 was typically 35 to 45% narrower than by G₀W₀ in our tests."], "caution": "Some of these results are doubtful; see the notes after them.", "values": {"sites": {"C1": {"Vzz_1e21_V_per_m2": 2.57, "asymmetry": 0.72}, "C2": {"Vzz_1e21_V_per_m2": 2.91, "asymmetry": 0.16}, "C3": {"Vzz_1e21_V_per_m2": 0.93, "asymmetry": 0.37}, "C4": {"Vzz_1e21_V_per_m2": 3.92, "asymmetry": 0.71}, "C5": {"Vzz_1e21_V_per_m2": 2.56, "asymmetry": 0.73}, "C6": {"Vzz_1e21_V_per_m2": 3.88, "asymmetry": 0.34}, "H1": {"Vzz_1e21_V_per_m2": 2.89, "asymmetry": 0.22, "isotope": "2H", "quadrupole_coupling_size_MHz": 0.2, "highest_NQR_line_MHz": 0.161}, "H2": {"Vzz_1e21_V_per_m2": 2.65, "asymmetry": 0.06, "isotope": "2H", "quadrupole_coupling_size_MHz": 0.183, "highest_NQR_line_MHz": 0.14}, "H3": {"Vzz_1e21_V_per_m2": 2.72, "asymmetry": 0.07, "isotope": "2H", "quadrupole_coupling_size_MHz": 0.188, "highest_NQR_line_MHz": 0.144}, "H4": {"Vzz_1e21_V_per_m2": 3.23, "asymmetry": 0.18, "isotope": "2H", "quadrupole_coupling_size_MHz": 0.223, "highest_NQR_line_MHz": 0.177}, "H5": {"Vzz_1e21_V_per_m2": 3.59, "asymmetry": 0.15, "isotope": "2H", "quadrupole_coupling_size_MHz": 0.248, "highest_NQR_line_MHz": 0.196}, "H6": {"Vzz_1e21_V_per_m2": 3.38, "asymmetry": 0.16, "isotope": "2H", "quadrupole_coupling_size_MHz": 0.234, "highest_NQR_line_MHz": 0.185}, "H7": {"Vzz_1e21_V_per_m2": 2.77, "asymmetry": 0.22, "isotope": "2H", "quadrupole_coupling_size_MHz": 0.192, "highest_NQR_line_MHz": 0.154}, "H8": {"Vzz_1e21_V_per_m2": 1.44, "asymmetry": 0.35, "isotope": "2H", "quadrupole_coupling_size_MHz": 0.1, "highest_NQR_line_MHz": 0.083}, "H9": {"Vzz_1e21_V_per_m2": 2.03, "asymmetry": 0.29, "isotope": "2H", "quadrupole_coupling_size_MHz": 0.14, "highest_NQR_line_MHz": 0.115}, "H10": {"Vzz_1e21_V_per_m2": 2.99, "asymmetry": 0.21, "isotope": "2H", "quadrupole_coupling_size_MHz": 0.206, "highest_NQR_line_MHz": 0.166}, "O1": {"Vzz_1e21_V_per_m2": -13.5, "asymmetry": 0.25, "isotope": "17O", "quadrupole_coupling_size_MHz": 8.37, "highest_NQR_line_MHz": 2.48}, "O2": {"Vzz_1e21_V_per_m2": 9.8, "asymmetry": 0.94, "isotope": "17O", "quadrupole_coupling_size_MHz": 6.06, "highest_NQR_line_MHz": 1.62}, "O3": {"Vzz_1e21_V_per_m2": -12.8, "asymmetry": 0.5, "isotope": "17O", "quadrupole_coupling_size_MHz": 7.94, "highest_NQR_line_MHz": 2.28}, "O4": {"Vzz_1e21_V_per_m2": 10.9, "asymmetry": 0.14, "isotope": "17O", "quadrupole_coupling_size_MHz": 6.72, "highest_NQR_line_MHz": 2.01}, "N1": {"Vzz_1e21_V_per_m2": -7.08, "asymmetry": 0.4, "Vzz_axis": "at 89° to the line to its nearest atom, an H", "isotope": "14N", "quadrupole_coupling_size_MHz": 3.5, "highest_NQR_line_MHz": 2.97}, "N2": {"Vzz_1e21_V_per_m2": 6.04, "asymmetry": 0.75, "Vzz_axis": "at 32° to its shortest bond (to C)", "isotope": "14N", "quadrupole_coupling_size_MHz": 2.99, "highest_NQR_line_MHz": 2.8}, "N3": {"Vzz_1e21_V_per_m2": 6.12, "asymmetry": 0.75, "Vzz_axis": "at 32° to its shortest bond (to C)", "isotope": "14N", "quadrupole_coupling_size_MHz": 3.03, "highest_NQR_line_MHz": 2.84}, "N4": {"Vzz_1e21_V_per_m2": -6.61, "asymmetry": 0.39, "Vzz_axis": "at 90° to the line to its nearest atom, an H", "isotope": "14N", "quadrupole_coupling_size_MHz": 3.27, "highest_NQR_line_MHz": 2.77}, "N5": {"Vzz_1e21_V_per_m2": -6.6, "asymmetry": 0.55, "Vzz_axis": "at 89° to the line to its nearest atom, an H", "isotope": "14N", "quadrupole_coupling_size_MHz": 3.26, "highest_NQR_line_MHz": 2.89}, "N6": {"Vzz_1e21_V_per_m2": -6.76, "asymmetry": 0.46, "Vzz_axis": "at 87° to the line to its nearest atom, an H", "isotope": "14N", "quadrupole_coupling_size_MHz": 3.34, "highest_NQR_line_MHz": 2.89}}}, "structure": {"cell": {"a": 5.112, "b": 7.239, "c": 12.979, "alpha": 104.48, "beta": 95.85, "gamma": 105.57}, "sites": [["C", "2i", 0.0091, 0.1644, 0.1845], ["C", "2i", 0.0821, 0.7874, 0.9799], ["C", "2i", 0.2257, 0.672, 0.4443], ["C", "2i", 0.3012, 0.7356, 0.3465], ["C", "2i", 0.3455, 0.3797, 0.1221], ["C", "2i", 0.4571, 0.7147, 0.5386], ["H", "2i", 0.0836, 0.1132, 0.332], ["H", "2i", 0.0754, 0.7453, 0.4746], ["H", "2i", 0.1088, 0.5129, 0.4181], ["H", "2i", 0.2073, 0.7705, 0.1312], ["H", "2i", 0.2431, 0.0146, 0.7447], ["H", "2i", 0.2665, 0.4599, 0.7907], ["H", "2i", 0.3322, 0.436, 0.9201], ["H", "2i", 0.3414, 0.1473, 0.569], ["H", "2i", 0.4043, 0.3203, 0.2731], ["H", "2i", 0.4543, 0.9263, 0.0783], ["O", "2i", 0.1304, 0.6935, 0.2643], ["O", "2i", 0.3054, 0.1694, 0.4616], ["O", "2i", 0.3996, 0.6359, 0.6118], ["O", "2i", 0.4397, 0.1629, 0.647], ["N", "2i", 0.0542, 0.9182, 0.7378], ["N", "2i", 0.1729, 0.8762, 0.9045], ["N", "2i", 0.1729, 0.3392, 0.0299], ["N", "2i", 0.2612, 0.8301, 0.0704], ["N", "2i", 0.2697, 0.2917, 0.2001], ["N", "2i", 0.4045, 0.4919, 0.8595]], "relaxed_in": "r²SCAN+rVV10", "starting_structure": "a measured one from the Crystallography Open Database"}, "ground_state": {"method": "r²SCAN+rVV10", "program": "dft", "energy_above_hull_meV_per_atom": 60, "magnetic_order": "none"}, "notes_on_the_results": {"notes": ["By Löwdin's projections, N1's p orbital along the axis of Vzz holds 1.64 electrons, and the two across it 1.29 each on average; N4's p orbital along the axis of Vzz holds 1.63 electrons, and the two across it 1.29 each on average; N6's p orbital along the axis of Vzz holds 1.63 electrons, and the two across it 1.29 each on average. These counts move charge from anions to cations, so they compare only between sites with like neighbours, and to about 0.03 electron. In our tests such counts followed large changes of a gradient, but not always those of about 10%.", "Where the asymmetry is near 1, Vzz's sign and axis say little.", "The remaining notes are on the crystal's structure and ground state.", "Its volume ends 7% smaller than in the measured structure from which it began. The calculation leaves out thermal and zero-point expansion."]}, "run_times": {"this_property": ["r²SCAN+rVV10 single point with electric field gradients (52 atoms, 112 k-points): 14 s on 16 vCPUs (AMD EPYC).", "r²SCAN+rVV10 single point (52 atoms, 112 k-points): 39 s on 16 vCPUs (AMD EPYC).", "Together these used 14 vCPU-minutes."]}}